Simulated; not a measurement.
{"formula": "InCmCl6", "space_group": "C2", "property": "electric field gradients and quadrupole couplings", "method": {"name": "r²SCAN+rVV10", "program": "dft", "known_error": "In our tests on 74 crystals, none a known magnet or with a U, 83 quadrupole couplings lay typically 10% from the measured ones, but small ones can be far off, and in four salts with nearly degenerate d orbitals Fe's Mössbauer splittings were mostly 1.6 to 3 times too large."}, "notes": ["The gradients are for atoms at rest. Vzz is the tensor's principal value of largest size. A coupling is the size of eQVzz/h, for the isotope's tabulated quadrupole moment Q (Stone, IAEA, INDC(NDS)-0833, 2021). A site's number counts its element's sites in the structure's order.", "Spin–orbit coupling is left out, which can move the gradients at and beside In and Cm. In our tests it moved some heavy elements' by next to nothing, and Bi's in Bi₂Se₃ by over half.", "The gradients are those of the magnetic state, whose order, uneven filling of the orbitals or slight distortion can give a site a gradient or an asymmetry that the structure's symmetry forbids. Where it makes a site's atoms differ, the largest is given. An NQR line leaves out the hyperfine field of that order, which would split it.", "The remaining notes are on the crystal's structure and ground state.", "Nearly all the compounds of Cm from which the hull is built are copies of like elements' compounds, so a missing competing phase is likelier than usual.", "The gap of a halide in r²SCAN+rVV10 is typically 25 to 35% too narrow, by our tests.", "With spin–orbit coupling a gap in r²SCAN+rVV10 is usually too narrow, so it needn't be nearer the real one than the gap without.", "r²SCAN+rVV10 can choose the wrong magnetic order, or give one to a crystal that really has none."], "caution": "The crystal's structure or ground state is in some doubt; see the notes after the results.", "values": {"sites": {"In": {"Vzz_1e21_V_per_m2": -1.02, "asymmetry": 0.2, "isotope": "115In", "quadrupole_coupling_size_MHz": 19.0, "highest_NQR_line_MHz": 3.16}, "Cm": {"Vzz_1e21_V_per_m2": null}, "Cl1": {"Vzz_1e21_V_per_m2": 9.64, "asymmetry": 0.67, "Vzz_axis": "towards a neighbouring In", "isotope": "35Cl", "quadrupole_coupling_size_MHz": 19.0, "highest_NQR_line_MHz": 10.2}, "Cl2": {"Vzz_1e21_V_per_m2": 9.96, "asymmetry": 0.65, "Vzz_axis": "towards a neighbouring In", "isotope": "35Cl", "quadrupole_coupling_size_MHz": 19.7, "highest_NQR_line_MHz": 10.5}, "Cl3": {"Vzz_1e21_V_per_m2": 9.39, "asymmetry": 0.69, "Vzz_axis": "towards a neighbouring In", "isotope": "35Cl", "quadrupole_coupling_size_MHz": 18.5, "highest_NQR_line_MHz": 9.98}}}, "structure": {"cell": {"a": 6.726, "b": 11.645, "c": 6.295, "beta": 110.82}, "sites": [["In", "2a", 0, 0, 0], ["Cm", "2a", 0, 0.3317, 0], ["Cl", "4c", 0.228, 0.1555, 0.2536], ["Cl", "4c", 0.2288, 0.9968, 0.7577], ["Cl", "4c", 0.2419, 0.847, 0.2486]], "relaxed_in": "r²SCAN+rVV10", "starting_structure": "a guess, made by putting other elements into another crystal's structure, with its cell estimated from like compounds, by learned potentials and a fit to DFT's volumes"}, "ground_state": {"method": "r²SCAN+rVV10", "program": "dft", "energy_above_hull_meV_per_atom": 68, "magnetic_order": "ferromagnetic", "kind_of_order_is_decided_in_this_method": false}, "notes_on_the_results": {"notes": ["In 10²¹ V/m², Vzz comes out as +15.0 (asymmetry 0.33) at Cm. That isn't given as a value, since the f shell may be partly filled, and this calculation can't be relied on for which of its orbitals are filled.", "By Löwdin's projections, Cl1's p orbital along the axis of Vzz holds 1.70 electrons, and the two across it 1.85 each on average; Cl2's p orbital along the axis of Vzz holds 1.69 electrons, and the two across it 1.85 each on average; Cl3's p orbital along the axis of Vzz holds 1.70 electrons, and the two across it 1.85 each on average. These counts move charge from anions to cations, so they compare only between sites with like neighbours, and to about 0.03 electron. In our tests an imbalance of under 0.2 electron followed the gradient poorly.", "The remaining notes are on the crystal's structure and ground state.", "The magnetic order is undecided, since the lowest states are too close to rank with confidence.", "The gap depends on the order: in r²SCAN+rVV10 and on the same k-points, another state, with opposed spins and no net moment, has a gap that is 0.08 eV wider."]}, "run_times": {"this_property": ["r²SCAN+rVV10 single point with electric field gradients (8 atoms, 192 k-points, spin-polarised): 67 s on 16 vCPUs (Intel Xeon).", "r²SCAN+rVV10 single point (8 atoms, 192 k-points, spin-polarised): 37 s on 16 vCPUs (Intel Xeon).", "Together these used 28 vCPU-minutes."]}}